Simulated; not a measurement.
{"series": "Permittivity and gap: a (hkl) superlattice of rutile TiO₂ and SnO₂, with 3 and 3 planes of cations in turn, stress-free", "what_changes": "the layers' plane", "about": "These values are gathered from the members' own records, and the series may have further members that aren't given here. A pair of members is compared in the methods that have both. The methods disagree on it if two put it in opposite orders, each by more than any stated margin, and it's otherwise too close to tell if one is within that margin. Signs are counted likewise. A percentage is null where the mean size is within the margin. Agreement between methods doesn't show that they're right.", "quantities": [{"quantity": "1000 over the static permittivity normal to the layers", "methods_and_checks": ["DFT in VASP at 0 K, in small ordered cells, from structures that the learned potential PET-MAD proposed. Each functional has its own relaxations. A ferroelectric cell's permittivity is that of one frozen domain. So a dopant or strain that makes it more polar can lower it here, and yet raise it at room temperature, by bringing the Curie point nearer. No such permittivity has a check against measurements. Of the checks against measurements that bear on such cells, r²SCAN+rVV10 passed 1 and missed 2, as the members' records say. None was of a superlattice. Undoped rutile TiO₂ is much too soft here. Its permittivity in r²SCAN+rVV10 is about 270 along a and 440 along c, against a measured 90 and 167 at room temperature, and 115 and 251 at 4 K (Samara and Peercy). So it probably turns polar too readily with strain or dopants. In PBEsol even the stress-free crystal distorts, by its vibration at (½, ½, ¼), which the real one doesn't."], "members": [{"member": "(001)", "note": "By formal charges, its ions' shifts give a polarisation in µC/cm² of 8.4 in r²SCAN+rVV10, 10.1 in PBEsol and 6.7 in the LDA. Its own record lists a doubt.", "r²SCAN+rVV10": 40.4, "PBEsol": 38.9, "LDA": 40.7}, {"member": "(100)", "note": "By formal charges, its ions' shifts give a polarisation in µC/cm² of 14.5 in r²SCAN+rVV10, 17.8 in PBEsol and 14.2 in the LDA. Its own record lists a doubt.", "r²SCAN+rVV10": 47.7, "PBEsol": 45.6, "LDA": 46.8}], "agreement": {"margin": 0.5, "all methods": {"on_each_member's_sign": {"agree": 2, "disagree": 0}, "on_each_pair's_order": {"agree": 1, "disagree": 0}}, "PBEsol against r²SCAN+rVV10": {"on_each_member's_sign": {"agree": 2, "disagree": 0}, "on_each_pair's_order": {"agree": 1, "disagree": 0}, "mean_difference": -1.8, "mean_absolute_difference_as_percent_of_the_mean_size": 4.1, "mean_absolute_difference_in_changes_between_members_as_percent_of_their_mean_size": 8.2}, "LDA against r²SCAN+rVV10": {"on_each_member's_sign": {"agree": 2, "disagree": 0}, "on_each_pair's_order": {"agree": 1, "disagree": 0}, "mean_difference": -0.3, "mean_absolute_difference_as_percent_of_the_mean_size": 1.4, "mean_absolute_difference_in_changes_between_members_as_percent_of_their_mean_size": 16.4}}}, {"quantity": "1000 over the mean static permittivity", "methods_and_checks": ["DFT in VASP at 0 K, in small ordered cells, from structures that the learned potential PET-MAD proposed. Each functional has its own relaxations. A ferroelectric cell's permittivity is that of one frozen domain. So a dopant or strain that makes it more polar can lower it here, and yet raise it at room temperature, by bringing the Curie point nearer. No such permittivity has a check against measurements. Of the checks against measurements that bear on such cells, r²SCAN+rVV10 passed 1 and missed 2, as the members' records say. None was of a superlattice. Undoped rutile TiO₂ is much too soft here. Its permittivity in r²SCAN+rVV10 is about 270 along a and 440 along c, against a measured 90 and 167 at room temperature, and 115 and 251 at 4 K (Samara and Peercy). So it probably turns polar too readily with strain or dopants. In PBEsol even the stress-free crystal distorts, by its vibration at (½, ½, ¼), which the real one doesn't."], "members": [{"member": "(001)", "note": "By formal charges, its ions' shifts give a polarisation in µC/cm² of 8.4 in r²SCAN+rVV10, 10.1 in PBEsol and 6.7 in the LDA. Its own record lists a doubt.", "r²SCAN+rVV10": 16.8, "PBEsol": 15.8, "LDA": 15.5}, {"member": "(100)", "note": "By formal charges, its ions' shifts give a polarisation in µC/cm² of 14.5 in r²SCAN+rVV10, 17.8 in PBEsol and 14.2 in the LDA. Its own record lists a doubt.", "r²SCAN+rVV10": 28.5, "PBEsol": 32.7, "LDA": 27.6}], "agreement": {"margin": 0.4, "all methods": {"on_each_member's_sign": {"agree": 2, "disagree": 0}, "on_each_pair's_order": {"agree": 1, "disagree": 0}}, "PBEsol against r²SCAN+rVV10": {"on_each_member's_sign": {"agree": 2, "disagree": 0}, "on_each_pair's_order": {"agree": 1, "disagree": 0}, "mean_difference": 1.6, "mean_absolute_difference_as_percent_of_the_mean_size": 11.5, "mean_absolute_difference_in_changes_between_members_as_percent_of_their_mean_size": 44.4}, "LDA against r²SCAN+rVV10": {"on_each_member's_sign": {"agree": 2, "disagree": 0}, "on_each_pair's_order": {"agree": 1, "disagree": 0}, "mean_difference": -1.1, "mean_absolute_difference_as_percent_of_the_mean_size": 4.9, "mean_absolute_difference_in_changes_between_members_as_percent_of_their_mean_size": 3.4}}}, {"quantity": "the permittivity between fields of ±1 MV/cm normal to the layers", "methods_and_checks": ["DFT in VASP at 0 K, in small ordered cells, from structures that the learned potential PET-MAD proposed. Each functional has its own relaxations. Of the checks against measurements that bear on such cells, r²SCAN+rVV10 passed none and missed 1, as the members' records say. None was of a superlattice."], "members": [{"member": "(001)", "note": "Its own record lists a doubt.", "r²SCAN+rVV10": 24.7, "PBEsol": 25.7, "LDA": 24.5}, {"member": "(100)", "note": "Its own record lists a doubt.", "r²SCAN+rVV10": 20.9, "PBEsol": 21.8, "LDA": 21.3}], "agreement": {"margin": 0.7, "all methods": {"on_each_member's_sign": {"agree": 2, "disagree": 0}, "on_each_pair's_order": {"agree": 1, "disagree": 0}}, "PBEsol against r²SCAN+rVV10": {"on_each_member's_sign": {"agree": 2, "disagree": 0}, "on_each_pair's_order": {"agree": 1, "disagree": 0}, "mean_difference": 0.95, "mean_absolute_difference_as_percent_of_the_mean_size": 4.2, "mean_absolute_difference_in_changes_between_members_as_percent_of_their_mean_size": 2.6}, "LDA against r²SCAN+rVV10": {"on_each_member's_sign": {"agree": 2, "disagree": 0}, "on_each_pair's_order": {"agree": 1, "disagree": 0}, "mean_difference": 0.1, "mean_absolute_difference_as_percent_of_the_mean_size": 1.3, "mean_absolute_difference_in_changes_between_members_as_percent_of_their_mean_size": 15.8}}}, {"quantity": "the gap, in eV", "methods_and_checks": ["DFT in VASP at 0 K, in small ordered cells, from structures that the learned potential PET-MAD proposed. Each functional has its own relaxations, but for the hybrids and any G₀W₀, which are on the r²SCAN+rVV10 structures. Of the checks against measurements that bear on such cells, HSE06 passed 1 and missed none, as the members' records say. None was of a superlattice."], "members": [{"member": "(001)", "note": "Its own record lists a doubt.", "r²SCAN+rVV10": 2.37, "PBEsol": 1.94, "LDA": 1.9, "HSE06": 3.64, "dielectric-dependent hybrid": 3.63}, {"member": "(100)", "note": "Its own record lists a doubt.", "r²SCAN+rVV10": 2.51, "PBEsol": 1.96, "LDA": 2.07, "HSE06": 3.68, "dielectric-dependent hybrid": 3.7}], "agreement": {"margin": 0.02, "all methods": {"on_each_member's_sign": {"agree": 2, "disagree": 0}, "on_each_pair's_order": {"agree": 0, "disagree": 0, "too_close_to_tell": 1}}, "PBEsol against r²SCAN+rVV10": {"on_each_member's_sign": {"agree": 2, "disagree": 0}, "on_each_pair's_order": {"agree": 0, "disagree": 0, "too_close_to_tell": 1}, "mean_difference": -0.49, "mean_absolute_difference_as_percent_of_the_mean_size": 20.1, "mean_absolute_difference_in_changes_between_members_as_percent_of_their_mean_size": 85.7}, "LDA against r²SCAN+rVV10": {"on_each_member's_sign": {"agree": 2, "disagree": 0}, "on_each_pair's_order": {"agree": 1, "disagree": 0}, "mean_difference": -0.455, "mean_absolute_difference_as_percent_of_the_mean_size": 18.6, "mean_absolute_difference_in_changes_between_members_as_percent_of_their_mean_size": 21.4}, "HSE06 against r²SCAN+rVV10": {"on_each_member's_sign": {"agree": 2, "disagree": 0}, "on_each_pair's_order": {"agree": 1, "disagree": 0}, "mean_difference": 1.22, "mean_absolute_difference_as_percent_of_the_mean_size": 50.0, "mean_absolute_difference_in_changes_between_members_as_percent_of_their_mean_size": 71.4}, "dielectric-dependent hybrid against r²SCAN+rVV10": {"on_each_member's_sign": {"agree": 2, "disagree": 0}, "on_each_pair's_order": {"agree": 1, "disagree": 0}, "mean_difference": 1.23, "mean_absolute_difference_as_percent_of_the_mean_size": 50.2, "mean_absolute_difference_in_changes_between_members_as_percent_of_their_mean_size": 50.0}}}]}